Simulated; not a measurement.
{"film": "amorphous In–Zn oxide (In:Zn = 1:1)", "defect": "one H in an oxygen vacancy", "method": "Plane-wave PAW DFT in VASP 6.6.1, with the potentials In_d, Ga_d_GW, Zn, O and H, at 450 eV, in a periodic amorphous cell of about 72 metal atoms, made self-consistent at the one k-point (¼, ¼, ¼). Each run begins with a rough one in PBEsol, which in a charged cell gives a BRMIX warning, as it starts from neutral atoms. Every run is a single point at a structure that r²SCAN relaxed in our DFT code, in a cell that a learned potential had quenched. A defect's structure is a minimum from a search about one site. It needn't be the lowest there, nor its charge the stable one. The cell has one defect for about 100 O, and a uniform background cancels any charge. Its O are matched to the perfect film's by the least movement, which also names any vacant site, and a distance from the defect is from the nearest of that site and its H. r²SCAN and LAK are meta-GGAs, and HSE06 is a screened hybrid. A shift is a core electron's binding energy, as XPS sees it, less its element's mean in the perfect cell. An initial-state shift has no hole, and is that of the depth of r²SCAN's 1s level, for the metals too. A shift with the hole comes from the cost in total energy of taking an electron from one atom's O 1s, In 3d, Ga 2p or Zn 2p shell and out of the cell, while the valence electrons relax, without spin, and the atoms and the other core electrons are held. That cost less the 1s level's depth is set against its mean over eight O, or two atoms of that metal, drawn at random from the perfect cell, and the difference is added to the initial-state shift. A defect's cell is aligned with the perfect one on the levels of the half of the atoms that lie furthest from the defect. The atoms described are any hydroxyl's O, the nearest metal to any H on metal and, where electrons are trapped, the nearby metal or pair of metals whose spheres gain most s electrons in r²SCAN. Beside an H, those must also match the metals that hold the electrons in our DFT code. If that leaves no O or no metal, the most changed one is added, which is that within 4 Å whose 1s level the defect moves most, up or down. In, Ga and Zn count as bonded to O within 2.65, 2.35 and 2.5 Å, and to H within 2.45, 2.2 and 2.25, and H to O within 1.3.", "film's_making": "The film is modelled by 7 cubic, periodic and stoichiometric cells of 162 atoms, with no surface and no hydrogen of their own. A learned potential cooled each from a melt, at 10 K/ps from 1,900 to 700 K, at no pressure. 5 more of this film's cells were dropped for beginning to crystallise. r²SCAN relaxed the cells to zero pressure, though a cube keeps a shear stress of about 1 GPa, and aged them: it put a vacancy (neutral, and +2) or a proton at each O, or a hydride beside each metal atom, relaxed, undid that and relaxed again, and kept any form that was over 0.04 eV lower with no O–O or metal–metal bond. A wider search can still find lower ones. A sputtered or ALD film isn't made so, and its structure may differ.", "known_errors": "An initial-state shift can have the wrong sign beside a defect: in our first 450 or so defects, r²SCAN's hole added 0.4 to 1.0 eV at a hydroxyl, and took 0.3 to 1.0 eV from a metal with trapped electrons, 0.2 ± 0.1 from a hydride's metal and 0.1 ± 0.2 from an O beside a vacancy. Beside a charged defect that was alone, with no free carriers, the shifts would be roughly 0.2 eV higher for each positive charge and lower for each negative one, which can be 100% of them, and that isn't added. The few drawn atoms leave the zero of the shifts with a hole unsure by about 0.04 eV, or 8% of a shift of 0.5 eV. In five defects' cells, a cutoff of 600 eV or four k-points moved r²SCAN's shifts by at most 0.01 eV, or 2% of their mean size. Between gases, such shifts were within about 5% of those of PySCF with all electrons, though each metal had only two or three gases. No larger cell was tried, and no second code has repeated a film.", "lab_check": "Against hydroxyls' measured O 1s shifts in eight crystalline hydroxides and oxyhydroxides, r²SCAN's were 14% (0.16 eV) off on average, mostly too small, which passes our bar of 25%. LAK's and HSE06's were 12% off. In amorphous InGaZnO₄, ZnGa₂O₄ and ZnAl₂O₄, seven separations of O 1s from a metal's line, less the same in that metal's own oxide, were 92% (0.23 eV) off in r²SCAN, which misses that bar, though the sources themselves scatter by 0.1 to 0.3 eV. The shifts of metal–metal bonds in GaSe and InSe had the right sign and were 33% too small, but are too few for a test. No shift at a vacancy or a hydride was checked.", "series": "XPS shifts: single H atoms in oxygen vacancies in amorphous In–Zn oxide (In:Zn = 1:1)", "cell": {"name": "cell 5, site 105", "atoms_with_no_defect": "In36 Zn36 O90", "side_Å": 12.79, "film's_density_g/cm³": 6.32}, "charge": "−1", "hydrogen_is": "H on metal", "metals_about_the_vacant_site_in_the_perfect_film": "InZn2", "atoms_within_4_Å_of_the_defect_or_described_below,_by_their_numbers_in_this_cell,_xyz_in_Å": "the vacant site: -0.86 -0.88 1.28; H 161: 0.00 0.00 0.00; Zn 69: -2.28 -1.34 0.48; Zn 54: -0.10 0.97 1.43; Zn 61: -0.79 0.46 -1.51; In 20: -1.36 -1.84 2.79; O 92: 0.04 0.24 3.30; O 118: 1.40 2.07 0.51; O 146: -2.56 0.19 -0.69; O 105: 0.36 -0.02 -3.01; O 128: 1.08 -3.12 0.46; Zn 48: 2.34 -1.81 0.89; O 129: -1.56 2.36 1.25; Zn 58: 2.90 0.93 0.62; O 138: -0.75 2.45 -1.78; O 141: 3.06 -0.59 -0.62; O 107: -2.81 -2.96 -0.53; O 157: -0.12 -3.42 3.46; O 80: -4.25 -1.42 1.19; Zn 39: -3.22 1.56 0.54; O 115: 2.73 -0.41 2.14; In 8: 1.30 3.00 -1.45; O 142: -1.90 -1.26 4.72; In 23: 2.53 -0.44 -2.61; Zn 45: 0.88 -4.14 2.03; O 79: -2.98 -3.70 2.95", "about_this_form": ["In r²SCAN this form's highest filled level lies over the conduction edge or within 0.3 eV of it, so in a larger cell the band may take its electrons.", "Its H is bonded as at charge +1, and metals nearby trap the two further electrons. Except in Ga-rich films with no In, such forms nearly always lie over their site's form at +1 in HSE06, even with the Fermi level at the conduction edge."], "atoms": [{"line": "O 1s of atom 79", "is": "the most changed O within 4 Å", "neighbours_(and_how_many_O_each_metal_has)": "Zn at 1.94 Å (4 O), Zn at 2.02 Å (4 O), In at 2.17 Å (6 O), In at 2.47 Å (4 O)", "from_the_defect_Å": 3.9, "in_the_perfect_film": "Zn at 1.98 Å (4 O), Zn at 2.10 Å (4 O), In at 2.20 Å (6 O), In at 2.31 Å (5 O)", "moved_from_there_Å": 0.24, "initial-state_shift_in_r²SCAN_eV": -0.33, "of_which_the_change_from_the_perfect_film_eV": -0.43, "shift_with_the_hole_eV": {"r²SCAN": -0.43, "LAK": -0.46, "HSE06": -0.49}}, {"line": "Zn 2p of atom 54", "is": "the nearest metal to an H on metal", "neighbours": "O at 2.01, 2.03 and 2.07 Å; H at 1.73 Å; nearest metal Zn at 3.06 Å", "from_the_defect_Å": 1.73, "in_the_perfect_film": "O at 1.95, 2.02, 2.03 and 2.07 Å; nearest metal Zn at 3.21 Å", "moved_from_there_Å": 0.24, "initial-state_shift_in_r²SCAN_eV": 0.55, "of_which_the_change_from_the_perfect_film_eV": 0.49, "shift_with_the_hole_eV": {"r²SCAN": 0.24, "LAK": 0.25, "HSE06": 0.23}}, {"line": "In 3d of atom 20", "is": "a metal with a share of the trapped electrons", "neighbours": "O at 2.08, 2.12, 2.47 and 2.56 Å; nearest metal Zn at 2.54 Å", "from_the_defect_Å": 1.86, "in_the_perfect_film": "O at 2.03, 2.03, 2.06, 2.31 and 2.54 Å; nearest metal Zn at 3.12 Å", "moved_from_there_Å": 0.27, "s_electrons_gained_in_r²SCAN": 0.17, "initial-state_shift_in_r²SCAN_eV": -0.3, "of_which_the_change_from_the_perfect_film_eV": -0.19, "shift_with_the_hole_eV": {"r²SCAN": -0.68, "LAK": -0.75, "HSE06": -0.76}}], "other_atoms_within_4_Å": {"columns": "the atom (and its neighbours), its distance from the defect in Å, its initial-state shift in r²SCAN, and the change in that from the perfect film, in eV", "rows": ["Zn 69 (3 O, was 4 O) 1.70 0.35 0.65", "Zn 61 (3 O and 1 H, was 4 O) 1.77 0.26 0.13", "O 92 (In3Zn) 2.47 -0.25 0.11", "O 118 (In2Zn2) 2.54 0.26 -0.13", "O 146 (Zn4) 2.66 -0.10 -0.09", "O 105 (In3Zn) 3.03 -0.17 -0.09", "O 128 (InZn2) 3.07 0.04 0.08", "Zn 48 (4 O) 3.09 0.05 0.02", "O 129 (In2Zn2) 3.09 0.21 0.04", "Zn 58 (4 O) 3.11 0.02 -0.03", "O 138 (In2Zn2) 3.12 0.24 0.02", "O 141 (In2Zn2) 3.18 -0.10 -0.02", "O 107 (In2Zn2) 3.39 -0.12 -0.17", "O 157 (InZn3) 3.43 -0.16 -0.17", "O 80 (InZn3) 3.43 -0.16 -0.16", "Zn 39 (4 O) 3.48 0.31 -0.01", "O 115 (InZn3) 3.49 -0.43 -0.02", "In 8 (6 O) 3.57 0.07 0.00", "O 142 (In2Zn) 3.61 -0.43 -0.20", "In 23 (6 O) 3.66 -0.03 -0.01", "Zn 45 (3 O) 3.77 0.60 0.01"]}, "initial-state_shifts_in_r²SCAN_of_the_cell's_89_O": {"mean_change_from_the_perfect_film_of_the_14_within_4_Å_eV": -0.09, "greatest_eV": {"here": 0.56, "at_the_same_sites_in_the_perfect_film": 0.54}, "number_over_+0.8_eV": {"here": 0, "at_the_same_sites_in_the_perfect_film": 0}}, "rough_addition_to_the_shifts_beside_the_defect_if_it_were_alone,_with_no_background_or_free_carriers,_as_a_point_charge_in_the_film's_calculated_static_permittivity_eV": -0.18, "mean_seconds_for_one_hole_on_16_vCPUs,_with_the_last_two_starting_from_r²SCAN's_orbitals": {"the start in PBEsol": 214, "r²SCAN": 482, "LAK": 539, "HSE06": 2213}, "run_times": ["r²SCAN ground state, with core levels and field gradients, in VASP, 2 runs (162 atoms): 1,131 to 1,143 s each on 16 vCPUs (AMD EPYC).", "single points with a core hole in r²SCAN, then LAK, then HSE06, in VASP, 3 runs (162 atoms): 2,467 to 3,985 s each on 16 vCPUs (AMD EPYC, Intel Xeon).", "LAK ground state, with core levels and field gradients, in VASP (162 atoms): 765 s on 16 vCPUs (AMD EPYC).", "HSE06 ground state, with core levels and field gradients, in VASP (162 atoms): 2,458 s on 16 vCPUs (AMD EPYC)."]}